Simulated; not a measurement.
{"formula": "Sr2NiIr3Ge4", "space_group": "P-4m2", "property": "Bader charges", "method": {"name": "r²SCAN, with Bader's analysis of the density", "program": "our DFT code", "known_error": "In our tests on over 100 crystals, our DFT code's and VASP's mean charges of an element differed by 0.01 e in the median, and by about 0.3 e at most, in perchlorates, where our DFT code's match a calculation with all the electrons."}, "notes": ["Sites are numbered by element in the order of the structure's list, and are given only where an element's atoms differ by 0.05 e or more.", "A Bader charge is not an oxidation state: in a salt it's usually smaller, and in an alloy it also counts how the atoms share the space.", "Our own script averages the atoms' charges, and gives any maximum of the density on a bond between two like atoms of a non-metal or metalloid to those atoms.", "Electrons between the atoms, as in an electride, count as an atom's unless the density has a maximum there.", "The values leave out spin–orbit coupling."], "caution": "The crystal's structure or ground state is in some doubt; see the notes after the results.", "structure": {"cell": {"a": 4.287, "c": 10.122}, "sites": [["Sr", "2g", 0, 0.5, 0.2492], ["Ni", "1a", 0, 0, 0], ["Ir", "1b", 0.5, 0.5, 0], ["Ir", "2g", 0, 0.5, 0.6273], ["Ge", "1c", 0.5, 0.5, 0.5], ["Ge", "1d", 0, 0, 0.5], ["Ge", "2g", 0, 0.5, 0.8776]], "relaxed_in": "r²SCAN", "starting_structure": "a calculated one from the Alexandria database"}, "values": {"mean_charges_e": {"Sr": 1.4, "Ni": -0.11, "Ir": -1.16, "Ge": 0.19}, "charges_of_unlike_sites_e": {"Ir1": -1.02, "Ir2": -1.23, "Ge1": 0.37, "Ge2": 0.37, "Ge3": 0.02}, "mean_basin_volumes_Å3": {"Sr": 17.0, "Ni": 14.9, "Ir": 23.9, "Ge": 16.3}}, "ground_state": {"method": "r²SCAN", "program": "our DFT code", "energy_above_hull_meV_per_atom": 86, "magnetic_order": "ferromagnetic", "kind_of_order_is_decided_in_this_method": false}, "notes_on_the_results": {"notes": ["The remaining notes are on the crystal's structure and ground state.", "The magnetic order is undecided, since the lowest states are too close to rank with confidence. DFT often gives a metal weak moments that the real one lacks, so this one's may not be real."]}, "run_times": {"this_property": ["Our DFT code, r²SCAN single point with Bader charges (10 atoms, 486 k-points, spin-polarised): 45 s on 16 vCPUs (AMD EPYC)."]}}